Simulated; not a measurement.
{"formula": "LaAgZnAs2", "space_group": "P3m1", "property": "Seebeck coefficient against doping and temperature", "of": {"carriers": "holes"}, "method": {"name": "Boltzmann equation at a constant relaxation time, on r²SCAN's bands with spin–orbit coupling", "program": "The DFT code and BoltzTraP2 26.3.1", "known_error": "In our tests on 18 doped crystals with gaps under 1 eV in r²SCAN, it missed 76 measured coefficients by 24 μV/K in the median, and nine in ten by under 100."}, "notes": ["BoltzTraP2 interpolated the bands from 326 k-points that symmetry leaves distinct, and misses further points near the edges by about 1 meV.", "Each mass is that of one parabolic band with as many holes and the same conductivity or Seebeck coefficient. Those are of the holes alone, and count the undoped crystal's own among them.", "The values without an axis are for grains of all orientations side by side.", "While one sign of carrier conducts, the coefficient depends on how the relaxation time changes with energy, and not on its length. The second set of values has scattering in proportion to the density of states, which in doped crystals missed measurements by more, nearly always falling short, and sometimes had the wrong sign.", "Doping only moves the Fermi level in the static crystal's bands, which is crude at 10²¹ per cm³. Phonon drag and polarons are left out, and whether the crystal can be so doped or so heated isn't calculated."], "caution": "Some of these results are doubtful; see the notes after them.", "structure": {"cell": {"a": 4.334, "c": 7.013}, "sites": [["La", "1a", 0, 0, 0], ["Ag", "1b", "1/3", "2/3", 0.3516], ["Zn", "1c", "2/3", "1/3", 0.6082], ["As", "1b", "1/3", "2/3", 0.7359], ["As", "1c", "2/3", "1/3", 0.2401]], "relaxed_in": "r²SCAN", "starting_structure": "a calculated one from the Materials Project"}, "values": {"net_doping_per_cm3": [1e+18, 1e+19, 1e+20, 1e+21], "seebeck_coefficient_microvolt_per_K": {"300 K": [358, 193, 84, 43], "600 K": [470, 315, 158, 81], "900 K": [115, 342, 225, 114]}, "seebeck_coefficient_with_scattering_by_density_of_states_microvolt_per_K": {"300 K": [254, 95, 33, 19], "600 K": [362, 198, 67, 28], "900 K": [195, 246, 110, 37]}, "seebeck_coefficient_by_axis_microvolt_per_K": {"a": {"300 K": [355, 191, 83, 42], "600 K": [473, 310, 152, 79], "900 K": [140, 341, 217, 112]}, "c": {"300 K": [378, 206, 91, 46], "600 K": [456, 337, 182, 86], "900 K": [37, 347, 253, 119]}}, "conductivity_over_relaxation_time_1e18_per_ohm_m_s": {"300 K": [0.09, 0.81, 7.0, 46], "600 K": [0.077, 0.71, 6.4, 46], "900 K": [0.32, 0.7, 5.8, 46]}, "conductivity_over_relaxation_time_by_axis_1e18_per_ohm_m_s": {"a": {"300 K": [0.11, 1.0, 8.6, 49], "600 K": [0.094, 0.87, 7.6, 50], "900 K": [0.36, 0.82, 6.7, 49]}, "c": {"300 K": [0.043, 0.42, 3.9, 40], "600 K": [0.044, 0.4, 3.9, 39], "900 K": [0.24, 0.45, 3.9, 38]}}, "undoped_seebeck_coefficient_microvolt_per_K": {"300 K": 55, "600 K": 45, "900 K": 38}, "undoped_seebeck_coefficient_with_scattering_by_density_of_states_microvolt_per_K": {"300 K": -3, "600 K": 138, "900 K": 160}, "undoped_seebeck_coefficient_by_axis_microvolt_per_K": {"a": {"300 K": 247, "600 K": 136, "900 K": 66}, "c": {"300 K": -441, "600 K": -194, "900 K": -44}}, "undoped_conductivity_over_relaxation_time_1e18_per_ohm_m_s": {"300 K": 4.6e-05, "600 K": 0.024, "900 K": 0.3}, "undoped_conductivity_over_relaxation_time_by_axis_1e18_per_ohm_m_s": {"a": {"300 K": 4.9e-05, "600 K": 0.026, "900 K": 0.34}, "c": {"300 K": 3.8e-05, "600 K": 0.02, "900 K": 0.23}}, "undoped_carriers_of_each_sign_per_cm3": {"300 K": 260000000000000.0, "600 K": 1.8e+17, "900 K": 2.8e+18}, "fermi_level_below_the_valence_band_top_eV": {"300 K": [-0.03, 0.04, 0.16, 0.42], "600 K": [-0.15, -0.03, 0.13, 0.41], "900 K": [-0.2, -0.11, 0.08, 0.38]}, "conductivity_mass_in_electron_masses": {"300 K": [0.31, 0.35, 0.4, 0.61], "600 K": [0.39, 0.4, 0.44, 0.61], "900 K": [0.45, 0.46, 0.49, 0.62]}, "seebeck_mass_in_electron_masses": {"300 K": [0.35, 0.42, 0.64, 1.4], "600 K": [0.55, 0.58, 0.71, 1.4], "900 K": [0.74, 0.75, 0.86, 1.4]}, "highest_power_factor_over_relaxation_time_1e10_W_per_m_K2_s": {"300 K": 8.6, "600 K": 30, "900 K": 59}, "doping_at_that_power_factor_per_cm3": {"300 K": 1e+21, "600 K": 1e+21, "900 K": 1e+21}, "seebeck_coefficient_at_that_power_factor_microvolt_per_K": {"300 K": 43, "600 K": 81, "900 K": 114}, "with_a_coefficient_of_at_least_100_microvolt_per_K": {"highest_power_factor_over_relaxation_time_1e10_W_per_m_K2_s": {"300 K": 5.1, "600 K": 22}, "doping_at_that_power_factor_per_cm3": {"300 K": 7e+19, "600 K": 4e+20}, "seebeck_coefficient_at_that_power_factor_microvolt_per_K": {"300 K": 100, "600 K": 101}}, "gap_of_these_bands_eV": 0.5}, "ground_state": {"method": "r²SCAN", "program": "dft", "energy_above_hull_meV_per_atom": 23, "magnetic_order": "none"}, "notes_on_the_results": {"notes": ["The undoped crystal's own electrons and holes change the coefficient by 10 μV/K or more up to 10¹⁸ per cm³ at 600 K and up to 10¹⁹ at 900 K, and the second set's often at heavier doping and lower temperature too. Those values hang on the gap, and on giving electrons and holes the same relaxation time. r²SCAN usually makes a gap too narrow. HSE06 gives these bands a gap of 0.71 eV.", "The bands have a gap of 0.50 eV, against a gap of 0.56 eV without spin–orbit coupling. r²SCAN puts empty f bands too low and filled ones too high, so these results would be unreliable if the narrow f bands of La lay near a band edge, which this calculation doesn't tell.", "Within 0.3 eV of their top, the valence bands have maxima at Γ (one valley) and at Γ (one valley, 0.11 eV lower).", "The undoped values hang on the gap, and the coefficient above all on the assumption that electrons and holes have the same relaxation time. At 300 K the two sets disagree even in its sign, so the bands alone don't settle it. At 300 K they hold only for a perfect crystal, since a real one's defects can outnumber so few carriers.", "The highest power factor is sought among the dopings of 10¹⁷ to 10²¹ per cm³ that give the coefficient the carriers' own sign, and leave the Fermi level within 0.5 eV of the gap. At 300, 600 and 900 K it is still rising at one of those limits. At 300 and 600 K its coefficient is under 100 μV/K in size, so the carriers' own conduction of heat would leave a poor thermoelectric.", "The remaining notes are on the crystal's structure and ground state.", "At its size, the gap in r²SCAN is typically 20 to 40% too narrow, by our tests, and can be under half the real one."]}, "run_times": {"this_property": ["r²SCAN+SOC single point with band energies, 3 runs (5 atoms, 196 k-points): from 11 s (bands at 54 k-points) to 18 s (bands at 171 k-points) on 16 vCPUs (AMD EPYC), summing to 46 s.", "r²SCAN+SOC single point with band energies (5 atoms, 196 k-points, bands at 21 k-points): 41 s on 4 vCPUs (Intel Xeon).", "BoltzTraP2, band interpolation and Boltzmann transport (5 atoms, 10 bands, 326 irreducible k-points): 26 s on 4 vCPUs (Intel Xeon).", "BoltzTraP2, band interpolation and search for valleys (5 atoms, 10 bands, 326 irreducible k-points): 26 s on 4 vCPUs (Intel Xeon).", "Together these used 18 vCPU-minutes."]}}